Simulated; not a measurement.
{"formula": "Zr2NiP2", "space_group": "P6_3/mmc", "property": "orbital make-up of the electronic states", "method": {"name": "r²SCAN, with Löwdin's projections of the states", "program": "our DFT code", "known_error": "In our tests on 61 crystals, our DFT code and VASP agreed within 0.05 eV on a centre and 1 point on a share nine times in ten, but another choice of orbitals often changes a share by 10 to 60% of itself, and typically moves a centre by 0.1 eV, or by 0.3 for an early metal's d and 0.7 for a metal's p."}, "notes": ["Our DFT code projects the states on free atoms' orbitals, made orthogonal by Löwdin's method, and our own script averages over energy, so counts and shares are approximate.", "A shell's centre is the mean energy of the middle 80% of its filled states, over all its element's atoms, and its marks are the means around their 10% and 90% points. Its count includes its share of the bonds, so a formally empty shell has one too.", "Energies are from the Fermi level, and states are counted down to −12 eV, or −17 for Zr 4d and P 3p. A shell may have gaps between its marks, so its centre is a mean and needn't be a level. Weight in a distant band can pull a mark far out, and the centre too.", "Densities of states are of both spins, and are converged to about 5%, except beside narrow peaks and in dips. Those at the Fermi level are averaged over about 0.1 eV, so beside a steep edge they take in its tail.", "The rest of the states lies in shells that aren't named, such as most elements' outer s, or in no orbital, as between the atoms. Most metals' empty p shells aren't projected on, so their neighbours' counts and shares take in part of that weight."], "values": {"filled_shells": {"Zr 4d": {"electrons_per_atom": 3.2, "centre_eV": -3.25, "lower_mark_eV": null, "upper_mark_eV": -0.8}, "Ni 3d": {"electrons_per_atom": 8.9, "centre_eV": -2.65, "lower_mark_eV": -4.9, "upper_mark_eV": -1.4}, "P 3p": {"electrons_per_atom": 3.8, "centre_eV": -4.56, "lower_mark_eV": -6.4, "upper_mark_eV": -2.2}}, "states_at_the_fermi_level_per_eV_per_atom": 0.15, "mean_states_per_eV_per_atom_in_ranges_from_the_fermi_level": {"−1.5 to 0 eV": 0.44, "−0.3 to 0 eV": 0.16, "0 to 0.3 eV": 0.18, "0 to 1.5 eV": 0.44}, "shares_at_the_fermi_level_percent": {"Zr 4d": 73, "Ni 3d": 12, "P 3p": 7, "the rest": 8}, "states_at_the_fermi_level_per_eV_per_atom_of_its_element": {"Zr 4d": 0.28, "Ni 3d": 0.092, "P 3p": 0.027}}, "structure": {"cell": {"a": 3.753, "c": 13.161}, "sites": [["Zr", "4f", "1/3", "2/3", 0.6102], ["Ni", "2b", 0, 0, 0.25], ["P", "2a", 0, 0, 0], ["P", "2c", "1/3", "2/3", 0.25]], "relaxed_in": "r²SCAN", "starting_structure": "a calculated one from the Materials Project"}, "ground_state": {"method": "r²SCAN", "program": "our DFT code", "energy_above_hull_meV_per_atom": 0, "magnetic_order": "none"}, "notes_on_the_results": {"notes": ["Part of Zr 4d lies far down, among the s bands, which pull its lower mark down to −8.1 eV, so that isn't given as a value.", "Within 1.5 eV of the Fermi level the density of states, per eV and atom and averaged over about 0.1 eV, is highest (1.37) at the lower end of that range. Within 1.5 eV of the Fermi level it is lowest (0.15) at −0.05 eV."]}, "run_times": {"this_property": ["Our DFT code, r²SCAN single point with density of states (10 atoms, 363 k-points, 2,000-point k-mesh for the density of states): 12 s on 16 vCPUs (Intel Xeon)."]}}